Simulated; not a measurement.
{"formula": "CeLuO3", "space_group": "Pnma", "property": "band gap", "method": {"name": "HSE06, without phonons or spin–orbit coupling", "program": "dft", "known_error": "We have no test on such magnets, and in our tests on 44 magnetic insulators of 3d metals HSE06 missed the measured gap by 0.7 eV on average."}, "notes": ["The remaining notes are on the crystal's structure and ground state.", "r²SCAN+U can choose the wrong magnetic order, or give one to a crystal that really has none."], "caution": "The crystal's structure or ground state is in some doubt; see the notes after the results.", "structure": {"cell": {"a": 5.998, "b": 8.332, "c": 5.778}, "sites": [["Ce", "4c", 0.0478, 0.25, 0.4866], ["Lu", "4a", 0, 0, 0], ["O", "4c", 0.4456, 0.25, 0.6244], ["O", "8d", 0.1929, 0.5649, 0.6901]], "relaxed_in": "r²SCAN+U (U = 1 eV on Ce)", "starting_structure": "a calculated one from the Materials Project"}, "values": {"band_gap_eV": 4.07, "gap_type": "direct", "valence_top_at": "Γ", "conduction_bottom_at": "Γ", "least_direct_gap_eV": 4.07, "sizes_of_the_largest_moments_within_atomic_spheres_μB": {"Ce": 0.93}}, "ground_state": {"method": "r²SCAN+U", "program": "dft", "energy_above_hull_meV_per_atom": 11, "band_gap_eV": 1.79, "magnetic_order": "ferromagnetic", "kind_of_order_is_decided_in_this_method": false}, "notes_on_the_results": {"notes": ["Both edges belong to the majority spin.", "The remaining notes are on the crystal's structure and ground state.", "The magnetic order is undecided, since the lowest states are too close to rank with confidence.", "The gap depends on the order: in r²SCAN+U and on the same k-points, another state, with opposed spins and no net moment, has a gap that is 0.12 eV wider."]}, "run_times": {"this_property": ["HSE06 single point with band energies (20 atoms, 24 k-points, bands at 4 k-points, spin-polarised): 17 min on 16 vCPUs (Intel Xeon)."]}}